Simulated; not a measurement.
{"formula": "Au3In2Sn", "space_group": "Immm", "property": "Mössbauer parameters", "of": {"nucleus": "197Au"}, "method": {"name": "r²SCAN", "program": "dft", "known_error": "Those of linear gold(I) were 11 to 38% too small, and those of square-planar gold(III) up to 1.9 mm/s off, most of all where the measured one is near zero."}, "notes": ["Spin–orbit coupling is left out, which can move the gradients at and beside Au, In and Sn. In our tests it moved some heavy elements' by next to nothing, and Bi's in Bi₂Se₃ by over half.", "Where the asymmetry is near 1, the signs and Vzz's axis say little.", "The line was fitted to shifts from −1.47 to +2.45 mm/s, so one outside that range may be further off."], "caution": "Some of these results are doubtful; see the notes after them.", "values": {"sites": {"Au1": {"isomer_shift_mm_per_s": null, "quadrupole_splitting_mm_per_s": -0.67, "Vzz_1e21_V_per_m2": -6.29, "asymmetry": 0.02, "Vzz_axis": "along b (towards a neighbouring Sn)"}, "Au2": {"isomer_shift_mm_per_s": null, "quadrupole_splitting_mm_per_s": -0.4, "Vzz_1e21_V_per_m2": -3.32, "asymmetry": 0.9, "Vzz_axis": "along c"}}}, "structure": {"cell": {"a": 3.957, "b": 5.692, "c": 12.228}, "sites": [["Au", "2a", 0, 0, 0], ["Au", "4i", 0, 0, 0.3335], ["In", "4j", 0.5, 0, 0.167], ["Sn", "2d", 0.5, 0, 0.5]], "relaxed_in": "r²SCAN", "starting_structure": "a calculated one from the Alexandria database"}, "ground_state": {"method": "r²SCAN", "program": "dft", "energy_above_hull_meV_per_atom": 60, "magnetic_order": "none"}, "notes_on_the_results": {"notes": ["The parameters are for atoms at rest. Velocities are for the γ ray of 77.3 keV. The splitting has the sign of eQVzz, for the ground level's tabulated quadrupole moment Q of +547 mb (Stone, IAEA, INDC(NDS)-0833, 2021). A site's number counts its element's sites in the structure's order.", "At Au1 the isomer shift comes out as +5.56 mm/s.", "At Au2 the isomer shift comes out as +5.64 mm/s.", "At Au2, a coarser mesh of k-points changes the quadrupole splitting by 0.02 mm/s.", "By Löwdin's projections in the DFT code, Au1's d orbitals hold 9.64 electrons, and dxy + dx²−y² − (dxz + dyz)/2 − dz² is +0.02, with z along the axis of Vzz; Au2's d orbitals hold 9.65 electrons, and dxy + dx²−y² − (dxz + dyz)/2 − dz² is +0.01, with z along the axis of Vzz. These counts move charge from anions to cations, so they compare only between sites with like neighbours, and to about 0.03 electron. A positive imbalance makes Vzz more positive, but uneven p orbitals, which aren't counted, often outweigh it.", "The isomer shift is against a source in Pt, from the density at the nucleus by a straight line that is fitted to the measured shifts of 12 sites. It misses those by nearly a fifth of their range, so the shift isn't given as a value."]}, "run_times": {"this_property": ["r²SCAN single point with electric field gradients (6 atoms, 3,000 k-points): 48 s on 4 vCPUs (Intel Xeon).", "r²SCAN single point with electric field gradients on a coarser k-mesh as a check (6 atoms, 1,536 k-points): 19 s on 4 vCPUs (Intel Xeon).", "r²SCAN single point (6 atoms, 648 k-points): 29 s on 4 vCPUs (Intel Xeon).", "Together these used 6.4 vCPU-minutes."]}}